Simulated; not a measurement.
{"formula": "GaAlSn", "space_group": "F-43m", "property": "relaxed structure and formation energy", "method": {"name": "r²SCAN", "program": "dft", "known_error": "On alloys and other crystals with few anions or none in our tests, it missed measured formation enthalpies by 0.05 eV per atom and volumes by 1.5% on average. Its competing phases and elements may have used any of our builds. Put on one zero, their energies agreed within 0.13 meV per atom in nine of ten, but about one magnetic run in fifty ended in another state."}, "notes": ["A learned potential took the relaxation's first steps, and DFT finished it. No distortion of lower symmetry was looked for, except any that an order of spins or orbitals brings, so the crystal may be unstable against one.", "The values with spin–orbit coupling rest on a further run, with no atom moved. All the others leave it out.", "The hull is built from a list of measured and predicted phases of these elements, in the same method. Most of those were relaxed by a learned potential and then loosely by DFT, which in a few left the potential's cell as it was.", "The formation energy is relative to α-Ga, fcc Al and grey Sn.", "Our list of phases has no other structure of this formula, so none was compared.", "r²SCAN puts grey tin, the reference for Sn, about 0.1 eV per atom too far below white tin, the metal (against the real difference in Mehl et al., arXiv:2010.07168). So a metal's formation energy can be about 0.1 eV too high for each Sn atom, as our fit to measured intermetallics also finds, with a wide scatter. That changes its energy above the hull only where elemental Sn is a competing phase."], "caution": "Some of these results are doubtful; see the notes after them.", "values": {"formation_energy_eV_per_atom": 0.139, "energy_above_hull_meV_per_atom": 139, "cohesive_energy_eV_per_atom": 3.09, "band_gap_eV": 0.0, "states_at_fermi_level_per_eV_per_atom": 0.12, "unenhanced_sommerfeld_coefficient_mJ_per_K2_per_mol_of_atoms": 0.29, "density_g_per_cm3": 5.16, "volume_Å3_per_atom": 23.12, "magnetic_order": "none", "formation_energy_with_spin_orbit_eV_per_atom": 0.141, "band_gap_with_spin_orbit_eV": 0.0, "states_at_fermi_level_with_spin_orbit_per_eV_per_atom": 0.13, "dimensions_of_bonding": 3, "is_polar": false, "nearest_neighbours_Å": {"Al–Sn": 2.82, "Ga–Al": 2.82}, "neighbours": {"Ga": "4 Al at 2.82 Å and 6 Sn at 3.26 Å", "Al": "4 Ga at 2.82 Å and 4 Sn at 2.82 Å", "Sn": "4 Al at 2.82 Å and 6 Ga at 3.26 Å"}, "lowest_mixture_of_other_formulas": [{"formula": "Al", "share_of_atoms": 0.333}, {"formula": "Ga", "share_of_atoms": 0.333}, {"formula": "Sn", "share_of_atoms": 0.333}], "energy_above_that_mixture_meV_per_atom": 139}, "structure": {"cell": {"a": 6.522}, "sites": [["Ga", "4a", 0, 0, 0], ["Al", "4c", 0.25, 0.25, 0.25], ["Sn", "4b", 0.5, 0.5, 0.5]], "relaxed_in": "r²SCAN", "before_relaxation": {"source": "a calculated one from the Alexandria database", "space_group": "F-43m", "cell": {"a": 6.586}, "sites": [["Ga", "4a", 0, 0, 0], ["Al", "4c", 0.25, 0.25, 0.25], ["Sn", "4b", 0.5, 0.5, 0.5]]}}, "notes_on_the_results": {"notes": ["The states at the Fermi level are averaged over about 0.1 eV. Its bands overlap so little that this average may be what gives it most of them, so they and the Sommerfeld coefficient are only rough.", "No moments survive from a start with parallel spins.", "It has no gap, as the valence and conduction bands overlap, by at least 0.13 eV.", "With spin–orbit coupling it has no gap, as the valence and conduction bands overlap by at least 0.13 eV. Without it there is none, as they overlap by at least 0.13 eV. The two overlaps come from different k-points, so a change in them needn't all be the coupling's.", "Its bands, in r²SCAN, touch or overlap only slightly, and that functional can close a real gap."]}, "run_times": {"relaxation_and_ground_state": ["The learned potential PET-MAD, first guess at the structure, which DFT may not use (3 atoms): 15 s on 4 vCPUs (AMD EPYC).", "r²SCAN single point, 4 runs (3 atoms): from 5 s (5×5×5 k-mesh, spin-polarised) to 5 s (6×6×6 k-mesh, light settings) on 4 vCPUs (AMD EPYC), summing to 20 s.", "r²SCAN relaxation, 2 runs (3 atoms, 4 steps): 7 s (7×7×7 k-mesh) and 14 s (15×15×15 k-mesh) on 4 vCPUs (AMD EPYC).", "r²SCAN single point with band energies, 4 runs (3 atoms, 9×9×9 k-mesh): from 5 s (bands at 15 k-points) to 12 s (bands at 336 k-points) on 4 vCPUs (AMD EPYC), summing to 30 s.", "r²SCAN single point with density of states (3 atoms, 2,000 k-points): 10 s on 4 vCPUs (AMD EPYC).", "r²SCAN+SOC single point with density of states (3 atoms, 2,000 k-points): 8 s on 16 vCPUs (AMD EPYC).", "r²SCAN+SOC single point with band energies (3 atoms, 2,000 k-points, bands at 11 k-points): 14 s on 4 vCPUs (AMD EPYC).", "Together these used 9.5 vCPU-minutes."]}}